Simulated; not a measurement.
{"series": "Crystals in Pmn2_1 with 2+2 Ta, 2+2+2+2+2+2+2+2 Te and 2+2 X in the primitive cell: Hall coefficients", "what_changes": "the element X, and at times its site or the structure's type", "about": "These values are gathered from the members' own records, and the series may have further members that aren't given here. A pair of members is compared in the methods that have both. The methods disagree on it if two put it in opposite orders, each by more than any stated margin, and it's otherwise too close to tell if one is within that margin. Signs are counted likewise. A percentage is null where the mean size is within the margin. Agreement between methods doesn't show that they're right.", "quantities": [{"quantity": "the mean weak-field Hall coefficient at 295 K, for equal mean free paths, in 1e-10 m³/C", "methods_and_checks": ["Plane-wave PAW DFT, on perfect crystals at zero pressure, some of which may really be disordered, or stable only at another pressure or temperature. The main method is r²SCAN. Every method takes the main one's 0 K lattice. The transport is semiclassical, and the scattering isn't calculated: all states are assumed to have equal paths. The mean is a third of the Hall tensor's trace, and is negative for electrons. Our Hall coefficients missed their lab check, which was fixed beforehand for equal paths. In 15 nonmagnetic compounds at room temperature, two of them silicides and none an aluminide, the main method's differed from the measured ones by a median 59%, with one sign wrong, and 5 of 14 elements' signs were wrong too. For equal times the compounds' differed by 57%, with no sign wrong. With the phonons' own scattering they differed by 39%, with no sign wrong, in the 14 that gave a value. Most of the measurements are of films or were read off figures, and three doubtful ones were left out. Other studies of three of our worst misses, which we looked for only afterwards, differ from those used by up to tenfold and lie nearer to ours, so these figures may overstate our errors up to twofold."], "members": [{"member": "TaRuTe4 (Pmn2_1)", "note": "Dispersion may matter to its structure, and was left out, so any weakly bound layers or chains may lie too far apart. In HSE06 the program warned of a possible lower state, with a gap or unpaired spins, though true metals can get that warning too. None was searched for. For a field along at least one axis, the Hall coefficient's sign depends on the scattering. In r²SCAN its ρλ differs 7.6-fold between directions, so a polycrystal's Hall coefficient can lie far from this mean.", "r²SCAN": 18.1, "PBEsol": 18.0, "LAK": 15.7, "HSE06": 22.7, "r²SCAN with spin–orbit coupling": 15.5}, {"member": "TaRhTe4 (Pmn2_1)", "note": "Dispersion may matter to its structure, and was left out, so any weakly bound layers or chains may lie too far apart. In r²SCAN, LAK, HSE06 and r²SCAN with spin–orbit coupling its Fermi surface is small, so a slight shift of its bands or slight doping could change these values greatly. In HSE06 the program found a gap on its coarse mesh, and warned that it may be false. In r²SCAN its ρλ differs 5.6-fold between directions, so a polycrystal's Hall coefficient can lie far from this mean.", "r²SCAN": 96.5, "PBEsol": 31.1, "LAK": 137.0, "HSE06": 203.0, "r²SCAN with spin–orbit coupling": 224.0}, {"member": "TaOsTe4 (Pmn2_1)", "note": "Dispersion may matter to its structure, and was left out, so any weakly bound layers or chains may lie too far apart. In HSE06 the program warned of a possible lower state, with a gap or unpaired spins, though true metals can get that warning too. None was searched for. In r²SCAN its ρλ differs 9.8-fold between directions, so a polycrystal's Hall coefficient can lie far from this mean.", "r²SCAN": 20.6, "PBEsol": 15.0, "LAK": 28.1, "HSE06": 50.3, "r²SCAN with spin–orbit coupling": 6.61}, {"member": "TaIrTe4 (Pmn2_1)", "note": "Dispersion may matter to its structure, and was left out, so any weakly bound layers or chains may lie too far apart. In r²SCAN, PBEsol, LAK, HSE06 and r²SCAN with spin–orbit coupling its Fermi surface is small, so a slight shift of its bands or slight doping could change these values greatly. In HSE06 the program found a gap on its coarse mesh, and warned that it may be false. For a field along at least one axis, the Hall coefficient's sign depends on the scattering. In r²SCAN its ρλ differs 18-fold between directions, so a polycrystal's Hall coefficient can lie far from this mean. In LAK, HSE06 and r²SCAN with spin–orbit coupling it conducts so poorly in some direction that the Hall components with the current or the Hall voltage along it, and so their mean, may be numerically unsure. In HSE06 the Hall tensor's terms change sharply with energy, which our row of energies may not resolve, so at 295 K it may be 10% off or more.", "r²SCAN": 165.0, "PBEsol": 21.0, "LAK": 241.0, "HSE06": 372.0, "r²SCAN with spin–orbit coupling": 255.0}], "agreement": {"margin": 0.05, "all methods": {"on_each_member's_sign": {"agree": 4, "disagree": 0}, "on_each_pair's_order": {"agree": 4, "disagree": 2}}, "PBEsol against r²SCAN": {"on_each_member's_sign": {"agree": 4, "disagree": 0}, "on_each_pair's_order": {"agree": 4, "disagree": 2}, "mean_difference": -53.8, "mean_absolute_difference_as_percent_of_the_mean_size": 71.7, "mean_absolute_difference_in_changes_between_members_as_percent_of_their_mean_size": 95.1}, "LAK against r²SCAN": {"on_each_member's_sign": {"agree": 4, "disagree": 0}, "on_each_pair's_order": {"agree": 6, "disagree": 0}, "mean_difference": 30.4, "mean_absolute_difference_as_percent_of_the_mean_size": 42.1, "mean_absolute_difference_in_changes_between_members_as_percent_of_their_mean_size": 51.9}, "HSE06 against r²SCAN": {"on_each_member's_sign": {"agree": 4, "disagree": 0}, "on_each_pair's_order": {"agree": 6, "disagree": 0}, "mean_difference": 87.0, "mean_absolute_difference_as_percent_of_the_mean_size": 115.9, "mean_absolute_difference_in_changes_between_members_as_percent_of_their_mean_size": 132.4}, "r²SCAN with spin–orbit coupling against r²SCAN": {"on_each_member's_sign": {"agree": 4, "disagree": 0}, "on_each_pair's_order": {"agree": 5, "disagree": 1}, "mean_difference": 50.2, "mean_absolute_difference_as_percent_of_the_mean_size": 78.0, "mean_absolute_difference_in_changes_between_members_as_percent_of_their_mean_size": 100.1}}}, {"quantity": "the mean weak-field Hall coefficient at 295 K, for equal relaxation times, in 1e-10 m³/C", "methods_and_checks": ["Plane-wave PAW DFT, on perfect crystals at zero pressure, some of which may really be disordered, or stable only at another pressure or temperature. The main method is r²SCAN. Every method takes the main one's 0 K lattice. The transport is semiclassical, and the scattering isn't calculated: all states are assumed to have equal times. The mean is a third of the Hall tensor's trace, and is negative for electrons. Our Hall coefficients missed their lab check, which was fixed beforehand for equal paths. In 15 nonmagnetic compounds at room temperature, two of them silicides and none an aluminide, the main method's differed from the measured ones by a median 59%, with one sign wrong, and 5 of 14 elements' signs were wrong too. For equal times the compounds' differed by 57%, with no sign wrong. With the phonons' own scattering they differed by 39%, with no sign wrong, in the 14 that gave a value. Most of the measurements are of films or were read off figures, and three doubtful ones were left out. Other studies of three of our worst misses, which we looked for only afterwards, differ from those used by up to tenfold and lie nearer to ours, so these figures may overstate our errors up to twofold."], "members": [{"member": "TaRuTe4 (Pmn2_1)", "note": "Dispersion may matter to its structure, and was left out, so any weakly bound layers or chains may lie too far apart. In HSE06 the program warned of a possible lower state, with a gap or unpaired spins, though true metals can get that warning too. None was searched for. For a field along at least one axis, the Hall coefficient's sign depends on the scattering. In r²SCAN its ρλ differs 7.6-fold between directions, so a polycrystal's Hall coefficient can lie far from this mean.", "r²SCAN": 28.1, "PBEsol": 27.8, "LAK": 26.7, "HSE06": 28.2, "r²SCAN with spin–orbit coupling": 27.0}, {"member": "TaRhTe4 (Pmn2_1)", "note": "Dispersion may matter to its structure, and was left out, so any weakly bound layers or chains may lie too far apart. In r²SCAN, LAK, HSE06 and r²SCAN with spin–orbit coupling its Fermi surface is small, so a slight shift of its bands or slight doping could change these values greatly. In HSE06 the program found a gap on its coarse mesh, and warned that it may be false. In r²SCAN its ρλ differs 5.6-fold between directions, so a polycrystal's Hall coefficient can lie far from this mean.", "r²SCAN": 142.0, "PBEsol": 76.1, "LAK": 181.0, "HSE06": 373.0, "r²SCAN with spin–orbit coupling": 300.0}, {"member": "TaOsTe4 (Pmn2_1)", "note": "Dispersion may matter to its structure, and was left out, so any weakly bound layers or chains may lie too far apart. In HSE06 the program warned of a possible lower state, with a gap or unpaired spins, though true metals can get that warning too. None was searched for. In r²SCAN its ρλ differs 9.8-fold between directions, so a polycrystal's Hall coefficient can lie far from this mean.", "r²SCAN": 19.0, "PBEsol": 15.8, "LAK": 18.8, "HSE06": 25.3, "r²SCAN with spin–orbit coupling": 4.92}, {"member": "TaIrTe4 (Pmn2_1)", "note": "Dispersion may matter to its structure, and was left out, so any weakly bound layers or chains may lie too far apart. In r²SCAN, PBEsol, LAK, HSE06 and r²SCAN with spin–orbit coupling its Fermi surface is small, so a slight shift of its bands or slight doping could change these values greatly. In HSE06 the program found a gap on its coarse mesh, and warned that it may be false. For a field along at least one axis, the Hall coefficient's sign depends on the scattering. In r²SCAN its ρλ differs 18-fold between directions, so a polycrystal's Hall coefficient can lie far from this mean. In LAK, HSE06 and r²SCAN with spin–orbit coupling it conducts so poorly in some direction that the Hall components with the current or the Hall voltage along it, and so their mean, may be numerically unsure. In HSE06 the Hall tensor's terms change sharply with energy, which our row of energies may not resolve, so at 295 K it may be 10% off or more.", "r²SCAN": 346.0, "PBEsol": 50.6, "LAK": 483.0, "HSE06": 552.0, "r²SCAN with spin–orbit coupling": 265.0}], "agreement": {"margin": 0.05, "all methods": {"on_each_member's_sign": {"agree": 4, "disagree": 0}, "on_each_pair's_order": {"agree": 5, "disagree": 1}}, "PBEsol against r²SCAN": {"on_each_member's_sign": {"agree": 4, "disagree": 0}, "on_each_pair's_order": {"agree": 5, "disagree": 1}, "mean_difference": -91.2, "mean_absolute_difference_as_percent_of_the_mean_size": 68.2, "mean_absolute_difference_in_changes_between_members_as_percent_of_their_mean_size": 86.6}, "LAK against r²SCAN": {"on_each_member's_sign": {"agree": 4, "disagree": 0}, "on_each_pair's_order": {"agree": 6, "disagree": 0}, "mean_difference": 43.6, "mean_absolute_difference_as_percent_of_the_mean_size": 33.2, "mean_absolute_difference_in_changes_between_members_as_percent_of_their_mean_size": 41.5}, "HSE06 against r²SCAN": {"on_each_member's_sign": {"agree": 4, "disagree": 0}, "on_each_pair's_order": {"agree": 6, "disagree": 0}, "mean_difference": 111.0, "mean_absolute_difference_as_percent_of_the_mean_size": 82.9, "mean_absolute_difference_in_changes_between_members_as_percent_of_their_mean_size": 81.5}, "r²SCAN with spin–orbit coupling against r²SCAN": {"on_each_member's_sign": {"agree": 4, "disagree": 0}, "on_each_pair's_order": {"agree": 5, "disagree": 1}, "mean_difference": 15.5, "mean_absolute_difference_as_percent_of_the_mean_size": 47.5, "mean_absolute_difference_in_changes_between_members_as_percent_of_their_mean_size": 66.7}}}, {"quantity": "the transverse magnetoresistance at 295 K, in 10 T and for a path of 10 nm, in %", "methods_and_checks": ["Plane-wave PAW DFT, on perfect crystals at zero pressure, some of which may really be disordered, or stable only at another pressure or temperature. The main method is r²SCAN. Every method takes the main one's 0 K lattice. The transport is semiclassical, and the scattering isn't calculated: all states are assumed to have equal paths. It's a mean over three axes at right angles, and has no lab check."], "members": [{"member": "TaRuTe4 (Pmn2_1)", "note": "Dispersion may matter to its structure, and was left out, so any weakly bound layers or chains may lie too far apart. In HSE06 the program warned of a possible lower state, with a gap or unpaired spins, though true metals can get that warning too. None was searched for.", "r²SCAN": 2.9, "PBEsol": 2.6, "LAK": 2.8, "HSE06": 2.5, "r²SCAN with spin–orbit coupling": 3.1}, {"member": "TaRhTe4 (Pmn2_1)", "note": "Dispersion may matter to its structure, and was left out, so any weakly bound layers or chains may lie too far apart. In r²SCAN, LAK, HSE06 and r²SCAN with spin–orbit coupling its Fermi surface is small, so a slight shift of its bands or slight doping could change these values greatly. In HSE06 the program found a gap on its coarse mesh, and warned that it may be false.", "r²SCAN": 4.5, "PBEsol": 3.5, "LAK": 5.0, "HSE06": 7.0, "r²SCAN with spin–orbit coupling": 5.2}, {"member": "TaOsTe4 (Pmn2_1)", "note": "Dispersion may matter to its structure, and was left out, so any weakly bound layers or chains may lie too far apart. In HSE06 the program warned of a possible lower state, with a gap or unpaired spins, though true metals can get that warning too. None was searched for.", "r²SCAN": 2.3, "PBEsol": 2.2, "LAK": 2.4, "HSE06": 2.7, "r²SCAN with spin–orbit coupling": 3.5}, {"member": "TaIrTe4 (Pmn2_1)", "note": "Dispersion may matter to its structure, and was left out, so any weakly bound layers or chains may lie too far apart. In r²SCAN, PBEsol, LAK, HSE06 and r²SCAN with spin–orbit coupling its Fermi surface is small, so a slight shift of its bands or slight doping could change these values greatly. In HSE06 the program found a gap on its coarse mesh, and warned that it may be false.", "r²SCAN": 6.9, "PBEsol": 4.9, "LAK": 8.0, "HSE06": 12.0, "r²SCAN with spin–orbit coupling": 8.1}], "agreement": {"margin": 0.01, "all methods": {"on_each_member's_sign": {"agree": 4, "disagree": 0}, "on_each_pair's_order": {"agree": 5, "disagree": 1}}, "PBEsol against r²SCAN": {"on_each_member's_sign": {"agree": 4, "disagree": 0}, "on_each_pair's_order": {"agree": 6, "disagree": 0}, "mean_difference": -0.85, "mean_absolute_difference_as_percent_of_the_mean_size": 20.5, "mean_absolute_difference_in_changes_between_members_as_percent_of_their_mean_size": 41.6}, "LAK against r²SCAN": {"on_each_member's_sign": {"agree": 4, "disagree": 0}, "on_each_pair's_order": {"agree": 6, "disagree": 0}, "mean_difference": 0.4, "mean_absolute_difference_as_percent_of_the_mean_size": 10.8, "mean_absolute_difference_in_changes_between_members_as_percent_of_their_mean_size": 26.0}, "HSE06 against r²SCAN": {"on_each_member's_sign": {"agree": 4, "disagree": 0}, "on_each_pair's_order": {"agree": 5, "disagree": 1}, "mean_difference": 1.9, "mean_absolute_difference_as_percent_of_the_mean_size": 50.6, "mean_absolute_difference_in_changes_between_members_as_percent_of_their_mean_size": 120.8}, "r²SCAN with spin–orbit coupling against r²SCAN": {"on_each_member's_sign": {"agree": 4, "disagree": 0}, "on_each_pair's_order": {"agree": 5, "disagree": 1}, "mean_difference": 0.825, "mean_absolute_difference_as_percent_of_the_mean_size": 19.9, "mean_absolute_difference_in_changes_between_members_as_percent_of_their_mean_size": 22.7}}}]}